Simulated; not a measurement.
{"formula": "Hf3GeO8", "space_group": "I-42m", "property": "point defect", "of": {"defect": "F on O's site", "site": ["O", "8i", 0.1966, 0.1966, 0.1599]}, "method": {"name": "HSE06 supercell at one k-point, with the atoms held where r²SCAN left them after a search in PBEsol, and corrected for its size", "program": "VASP 6.6.1, with our DFT code for the band gap and the permittivities, and pydefect 0.10.1 for the correction", "known_error": "Twenty donors' levels were 0.13 eV from measured ones on average, but the eight deeper than 0.1 eV were 0.3 off and the worst 1.2."}, "notes": ["Only the nearest neighbours are listed, so longer bonds may be left out.", "The remaining notes are on the crystal's structure and ground state.", "The gap in r²SCAN is typically 20 to 30% too narrow, by our tests."], "caution": "Some of these results are doubtful; see the notes after them.", "structure": {"cell": {"a": 4.984, "c": 10.442}, "sites": [["Hf", "2a", 0, 0, 0], ["Hf", "4d", 0, 0.5, 0.25], ["Ge", "2b", 0, 0, 0.5], ["O", "8i", 0.1966, 0.1966, 0.1599], ["O", "8i", 0.2148, 0.2148, 0.4113]], "relaxed_in": "r²SCAN", "starting_structure": "a calculated one from the Materials Project"}, "values": {"host_band_gap_eV": 6.38, "stable_charges": null, "transition_levels": [{"charges": "+1/-1", "above_valence_band_eV": null, "below_conduction_band_eV": null}]}, "ground_state": {"method": "r²SCAN", "program": "our DFT code", "energy_above_hull_meV_per_atom": 12, "magnetic_order": "none"}, "notes_on_the_results": {"notes": ["Charges from +1 to −1 were calculated, in a supercell of 60 atoms whose images lie 9.5 Å apart. There, at one mean-value k-point, away from Γ, VASP relaxed ten defect structures with PBEsol, and then, with r²SCAN, the best at each charge that the defect held. A relaxation stops, often at its first step in the second functional, once it is predicted to gain under 4 meV more in the first or 8 meV in the second, and that gain is counted. One that runs out of steps may have up to 50 meV left. The size correction (after Kumagai and Oba) uses a static permittivity of 15 to 26 by axis. Of two sites it is on the one that is lowest at a charge of +1, by 0.27 eV in PBEsol. Its other charges were started only there, and on another site its levels may differ.", "VASP then ran HSE06 on four of the defect's structures and on the perfect cell, with the atoms held. Those are the states that were stable in r²SCAN or might become so, and the hybrid hasn't tested any other charge. The valence-band top is the perfect cell's highest level, moved by r²SCAN's step from its k-point to the true top, and the gap of 6.4 eV is HSE06's by our DFT code. These values leave out spin–orbit coupling, which narrows the ground state's gap by 0.04 eV.", "The study in r²SCAN has these doubts. At a charge of −1, but for the move of the conduction-band bottom to HSE06's, electrons are bound hardly more deeply than in the perfect crystal, if at all, and may lie on the host. So that charge isn't counted. Whether a charge more negative than +1 is stable isn't known, since that turns on an energy that this method can't give. The hybrid ran only on its structures, so a level beside a charge of −1 isn't settled here either.", "As the Fermi level rises through the gap, the defect's charge seems to go from +1 to −1. (+1/−1) isn't settled, and came out 4.92 eV above the valence-band top and 1.47 eV below the conduction-band bottom. It takes more than one electron at once (negative U), and there the charge 0 lies 0.58 eV higher.", "Counting from the valence-band top, the study from r²SCAN's energies, in the same gap, has (+1/−1) at 4.92 eV. Not all of that study's levels are settled.", "At a charge of +1, it has 3 Hf at 2.14 to 2.34 Å and 3 O at 2.49 to 2.53 Å, where O had 3 Hf at 2.03 to 2.17 Å and 3 O at 2.55 to 2.63 Å. At a charge of −1, it has 3 Hf at 2.07 to 2.51 Å and 3 O at 2.34 to 2.53 Å, where O had 3 Hf at 2.03 to 2.17 Å and 2 O at 2.55 to 2.63 Å, and lies 0.3 Å off the site.", "HSE06 often makes so wide a gap too narrow, by a few tenths of an eV or, in the widest, by over 2 eV, so levels may lie further from one edge or both than is given, and one just inside the true gap may be missed."]}, "run_times": {"this_property": ["Our DFT code, HSE06 single point with band energies (12 atoms, 75 k-points, bands at 6 k-points): 70 s on 16 vCPUs (AMD EPYC).", "Our DFT code, r²SCAN single point with band energies (12 atoms, 147 k-points, bands at 4 k-points): 12 s on 4 vCPUs (Intel Xeon Platinum 8259CL).", "Our DFT code, r²SCAN DFPT Γ-point phonons, permittivity and Born charges with their ground state (12 atoms, 75 k-points, further k-points of its own for the field's response): 65 s on 4 vCPUs (Intel Xeon 6975P-C).", "pydefect, finite-size charge corrections, 15 runs: 2 to 4 s each on 4 vCPUs, summing to 46 s.", "Its runs, timed or not, include those on the perfect crystal, and the semilocal search for the defect's structures."]}}